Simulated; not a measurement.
{"formula": "BaInTeO6", "space_group": "P312", "property": "magnetic ground state among collinear orders", "method": {"name": "r²SCAN", "program": "dft", "known_error": "On oxides and halides that come out as metals without a U in our tests, it told rightly whether a magnet has a net moment or is an antiferromagnet in 25 of 44, and gave moments to 32 of 38 that have no magnetic order. Its competing phases and elements may have used any of our builds. Put on one zero, their energies agreed within 0.13 meV per atom in nine of ten, but about one magnetic run in fifty ended in another state."}, "notes": ["The moments are spins alone, and a site's is that within a sphere whose radius is about 0.4 of its atom's shortest bond.", "The values with spin–orbit coupling rest on a further run, with no atom moved and the spins started along c. All the others leave it out.", "Without a U, r²SCAN can turn an insulating oxide or halide with moments into a metal.", "r²SCAN can give a metal moments that are too large, or that the real one lacks, and can choose the wrong order."], "caution": "Some of these results are doubtful; see the notes after them.", "values": {"magnetic_order": "ferromagnetic", "kind_of_order_is_decided_in_this_method": false, "net_moment_μB_per_formula_unit": 1.0, "magnetisation_T": 0.079, "site_moments_μB": {"O": 0.16}, "spin_polarisation_at_fermi_level_percent": -100, "whole_band_gap_of_the_insulating_spin_eV": 3.82, "with_spin_orbit": {"sizes_of_spin_moments_μB": {"O": 0.16}, "net_spin_moment_μB_per_formula_unit": 1.0}, "without_it_on_the_same_k_points": {"sizes_of_spin_moments_μB": {"O": 0.16}, "net_spin_moment_μB_per_formula_unit": 1.0}, "list_of_orders": [{"order": "parallel spins", "energy_meV_per_magnetic_atom": 0}, {"order": "spins opposed in all of the O–O pairs at 5.25 Å (0.2 μB on only 1/3 of the O)", "energy_meV_per_magnetic_atom": 6.2}, {"order": "no moments", "energy_meV_per_magnetic_atom": 17.5}]}, "structure": {"cell": {"a": 5.476, "c": 5.652}, "sites": [["Ba", "1a", 0, 0, 0], ["In", "1d", "1/3", "2/3", 0.5], ["Te", "1f", "2/3", "1/3", 0.5], ["O", "6l", 0.3977, 0.0303, 0.6971]], "relaxed_in": "r²SCAN", "starting_structure": "a calculated one from the Alexandria database"}, "ground_state": {"method": "r²SCAN", "program": "dft", "energy_above_hull_meV_per_atom": 121}, "notes_on_the_results": {"notes": ["By their coarse meshes of k-points, the list's energies can be several meV off.", "The polarisation is averaged over about 0.1 eV, and is negative since it favours the minority spin.", "The magnetic order is undecided, since a rougher run with opposed spins, which are slight within the atomic spheres, ended near or below parallel spins and wasn't followed up. The values are for the lowest of the other states.", "No state is clearly lower than this one, of those found from 14 collinear starts. The list's distances and energies, per O, are from rougher runs with fewer k-points, on the structure relaxed from parallel spins. With the two compared states relaxed and with the full k-points, the best other state (spins opposed in all of the pairs at 3.64 Å and all at 5.25 Å) lies 5.2 meV per O higher. One rougher run, whose opposed spins are slight within the atomic spheres, ended 3.2 meV per O above parallel spins, and isn't counted among the other states. So parallel spins may lead by less or not at all.", "It is a half-metal, with its gap in the majority spin."]}}